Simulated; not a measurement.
{"formula": "Cu3V(PO4)4", "space_group": "Pm", "property": "relaxed structure and formation energy", "method": {"name": "r²SCAN", "program": "dft", "known_error": "On oxides and halides in our tests, it missed measured formation enthalpies by 0.07 eV per atom and volumes by 1% on average. Its competing phases and elements may have used one too. Put on one zero, their energies agreed within 0.13 meV per atom in nine of ten, but about one magnetic run in fifty ended in another state."}, "notes": ["A learned potential took the relaxation's first steps, and DFT finished it. No distortion of lower symmetry was looked for, except any that an order of spins or orbitals brings, so the crystal may be unstable against one.", "The hull is built from a list of measured and predicted phases of these elements, in the same method. Most of those were relaxed by a learned potential and then loosely by DFT, which in a few left the potential's cell as it was.", "In our tests the cohesive energies of 22 transition metals missed by 0.4 eV per atom on average, and a compound carries its elements' errors in proportion.", "The states at the Fermi level are averaged over about 0.1 eV.", "A label such as Cu1 counts that element's sites, in the structure's order.", "The formation energy is relative to fcc Cu, bcc V, black P (measured enthalpies usually start from red P or else from white P, which lies higher) and O₂ molecules.", "Without a U, r²SCAN can turn an insulating oxide or halide with moments into a metal.", "r²SCAN can give a metal moments that are too large, or that the real one lacks, and can choose the wrong order."], "caution": "Some of these results are doubtful; see the notes after them.", "structure": {"cell": {"a": 4.777, "b": 5.793, "c": 9.631, "beta": 90.27}, "sites": [["Cu", "1a", 0, 0, 0], ["Cu", "1a", 0.3537, 0, 0.51], ["Cu", "1b", 0.5218, 0.5, 0.9488], ["V", "1b", 0.8923, 0.5, 0.4468], ["P", "1a", 0.547, 0, 0.8191], ["P", "1a", 0.8621, 0, 0.3147], ["P", "1b", 0.3154, 0.5, 0.6326], ["P", "1b", 1.0474, 0.5, 0.1255], ["O", "1a", 0.1754, 0, 0.3375], ["O", "1a", 0.2327, 0, 0.8408], ["O", "1a", 0.5949, 0, 0.6618], ["O", "1a", 0.7714, 0, 0.1658], ["O", "1b", 0.0908, 0.5, 0.2926], ["O", "1b", 0.2866, 0.5, 0.7855], ["O", "1b", 0.6205, 0.5, 0.5841], ["O", "1b", 0.7329, 0.5, 0.1138], ["O", "2c", 0.1995, 0.2895, 0.0671], ["O", "2c", 0.1495, 0.3024, 0.5565], ["O", "2c", 0.7058, 0.2052, 0.8889], ["O", "2c", 0.7286, 0.216, 0.3925]], "relaxed_in": "r²SCAN", "before_relaxation": {"source": "a calculated one from the Alexandria database", "space_group": "Pm", "cell": {"a": 5.081, "b": 6.005, "c": 10.068, "beta": 93.58}, "sites": [["Cu", "1a", 0, 0, 0], ["Cu", "1a", 0.2161, 0, 0.4965], ["Cu", "1b", 0.5099, 0.5, 0.8748], ["V", "1b", 0.8278, 0.5, 0.3923], ["P", "1a", 0.4259, 0, 0.8013], ["P", "1a", 0.8095, 0, 0.2839], ["P", "1b", 0.2987, 0.5, 0.5761], ["P", "1b", 0.9624, 0.5, 0.0802], ["O", "1a", 0.109, 0, 0.317], ["O", "1a", 0.1315, 0, 0.8301], ["O", "1a", 0.44, 0, 0.6481], ["O", "1a", 0.7553, 0, 0.1329], ["O", "1b", 0.0155, 0.5, 0.236], ["O", "1b", 0.2689, 0.5, 0.726], ["O", "1b", 0.5856, 0.5, 0.5417], ["O", "1b", 0.6606, 0.5, 0.0508], ["O", "2c", 0.1043, 0.299, 0.0215], ["O", "2c", 0.1216, 0.3105, 0.5057], ["O", "2c", 0.5871, 0.1981, 0.8632], ["O", "2c", 0.6815, 0.2117, 0.348]]}}, "values": {"formation_energy_eV_per_atom": -1.869, "energy_above_hull_meV_per_atom": 86, "cohesive_energy_eV_per_atom": 5.01, "band_gap_eV": 0.0, "states_at_fermi_level_per_eV_per_atom": 0.07, "unenhanced_sommerfeld_coefficient_mJ_per_K2_per_mol_of_atoms": 0.16, "density_g_per_cm3": 3.87, "volume_Å3_per_atom": 11.11, "magnetic_order": "ferrimagnetic", "kind_of_order_is_decided_in_this_method": false, "net_moment_μB_per_formula_unit": 2.0, "dimensions_of_bonding": 3, "is_polar": true, "nearest_neighbours_Å": {"P–O": 1.48, "V–O": 1.77, "Cu–O": 1.86}, "neighbours": {"Cu1": "6 O at 1.90 to 2.13 Å [CuO₆ octahedron, uneven bonds, angles 68 to 111°]", "Cu2": "6 O (2 at 1.86, 2 at 2.06 and 2 at 2.46 Å) [CuO₆ octahedron, uneven bonds, angles 61 to 117°]", "Cu3": "6 O (4 at 1.88 to 2.01 and 2 at 2.27 Å) [CuO₆ octahedron, uneven bonds, angles 65 to 117°]", "V": "6 O at 1.77 to 1.98 Å", "P1, P2, P3 and P4": "4 O at 1.48 to 1.62 Å", "O1, O2, O3, O4, O6 and O8": "1 P at 1.48 to 1.53 Å and 1 Cu at 1.86 to 1.94 Å (P–O–Cu 125 to 139°)", "O5 and O7": "1 P at 1.53 to 1.62 Å and 1 V at 1.77 to 1.86 Å (P–O–V 140 to 152°)", "O9 and O11": "1 P at 1.53 to 1.56 Å and 2 Cu at 2.01 to 2.27 Å", "O10": "1 P at 1.57 Å, 1 V at 1.98 Å and 1 Cu at 2.06 Å", "O12": "1 P at 1.59 Å, 1 V at 1.89 Å (P–O–V 130°) and 1 Cu at 2.46 Å"}, "shortest_distances_of_other_pairs_Å": {"Cu–V": 3.69, "Cu–Cu": 3.72}, "lowest_mixture_of_other_formulas": [{"formula": "Cu2P2O7", "space_group": "C2/c", "share_of_atoms": 0.688, "formation_energy_eV_per_atom": -1.811, "structure_is_from": "the Materials Project"}, {"formula": "VO(PO4)", "space_group": "P4/n", "share_of_atoms": 0.292, "formation_energy_eV_per_atom": -2.433, "structure_is_from": "the Materials Project"}, {"formula": "O2", "space_group": "C2/m", "share_of_atoms": 0.021, "formation_energy_eV_per_atom": -0.028, "structure_is_from": "the Materials Project"}], "energy_above_that_mixture_meV_per_atom": 86}, "notes_on_the_results": {"notes": ["The crystal's relaxation moved far from the starting structure.", "Through their 6 O, Cu1 and Cu3 each share an edge with 1 P, and corners with 4 Cu (Cu–O–Cu 127 to 128°) and 4 P. Through its 6 O, Cu2 shares an edge with 1 P, and corners with 4 V and 4 P. Through its 6 O, V shares an edge with 1 P, and corners with 4 Cu and 4 P. Through its 4 O, each P shares edges with 0 to 1 Cu and 0 to 1 V, and corners with 2 to 4 Cu and 0 to 2 V.", "No other structure of this formula was found to lie lower.", "The magnetic order is undecided, since the lowest states are too close to rank with confidence.", "It has no gap, as the valence and conduction bands overlap, by at least 0.29 eV."]}, "run_times": {"relaxation_and_ground_state": ["The learned potential PET-OMat, first guess at the structure, which DFT may not use (24 atoms): 11 s on 4 vCPUs (AMD EPYC).", "r²SCAN single point, 27 runs: from 14 s (24 atoms, 96 k-points, light settings) to 3.2 min (48 atoms, 168 k-points, spin-polarised) on 16 vCPUs (AMD EPYC), summing to 24 min.", "r²SCAN relaxation, 5 runs (spin-polarised): from 40 s (24 atoms, 144 k-points, 2 steps) to 5.5 min (48 atoms, 72 k-points, 13 steps) on 16 vCPUs (AMD EPYC), summing to 19 min.", "r²SCAN single point (24 atoms, 96 k-points, spin-polarised, light settings): 68 s on 16 vCPUs (AMD EPYC).", "r²SCAN single point with band energies, 3 runs (24 atoms, 384 k-points, spin-polarised): from 75 s (bands at 11 k-points) to 2.4 min (bands at 258 k-points) on 16 vCPUs (AMD EPYC), summing to 5.2 min.", "Together these used 13 vCPU-hours."]}}